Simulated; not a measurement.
{"formula": "IrAsS", "space_group": "P2_13", "property": "Seebeck coefficient against doping and temperature", "of": {"carriers": "electrons"}, "method": {"name": "Boltzmann equation at a constant relaxation time, on r²SCAN's bands with spin–orbit coupling", "program": "The DFT code and BoltzTraP2 26.3.1", "known_error": "In our only tests with gaps over 1 eV in r²SCAN, on three oxides and TiCoSb, whose gaps reach 2.2 eV, it fell short of all 14 measured coefficients, typically by a third."}, "notes": ["BoltzTraP2 interpolated the bands from 156 k-points that symmetry leaves distinct, and misses further points near the edges by about 4 meV.", "Each mass is that of one parabolic band with as many electrons and the same conductivity or Seebeck coefficient.", "While one sign of carrier conducts, the coefficient depends on how the relaxation time changes with energy, and not on its length. The second set of values has scattering in proportion to the density of states, which in doped crystals missed measurements by more, nearly always falling short, and sometimes had the wrong sign.", "Doping only moves the Fermi level in the static crystal's bands, which is crude at 10²¹ per cm³. Phonon drag and polarons are left out, and whether the crystal can be so doped or so heated isn't calculated.", "The remaining notes are on the crystal's structure and ground state.", "The gap in r²SCAN is typically 20 to 30% too narrow, by our tests."], "caution": "Some of these results are doubtful; see the notes after them.", "structure": {"cell": {"a": 5.811}, "sites": [["Ir", "4a", 0.2531, 0.2531, 0.2531], ["As", "4a", 0.6331, 0.6331, 0.6331], ["S", "4a", 0.8628, 0.8628, 0.8628]], "relaxed_in": "r²SCAN", "starting_structure": "a calculated one from the Materials Project"}, "values": {"net_doping_per_cm3": [1e+18, 1e+19, 1e+20, 1e+21], "seebeck_coefficient_microvolt_per_K": {"300 K": [-433, -240, -89, -75], "600 K": [-573, -378, -212, -154], "900 K": [-710, -514, -331, -206]}, "seebeck_coefficient_with_scattering_by_density_of_states_microvolt_per_K": {"300 K": [-372, -183, -24, 41], "600 K": [-472, -276, -93, 19], "900 K": [-556, -358, -168, -31]}, "conductivity_over_relaxation_time_1e18_per_ohm_m_s": {"300 K": [0.04, 0.39, 3.1, 12], "600 K": [0.026, 0.26, 2.2, 12], "900 K": [0.017, 0.17, 1.6, 13]}, "undoped_seebeck_coefficient_microvolt_per_K": {"900 K": 155}, "undoped_seebeck_coefficient_with_scattering_by_density_of_states_microvolt_per_K": {"900 K": -636}, "undoped_conductivity_over_relaxation_time_1e18_per_ohm_m_s": {"900 K": 0.00012}, "undoped_carriers_of_each_sign_per_cm3": {"900 K": 3300000000000000.0}, "fermi_level_above_the_conduction_band_bottom_eV": {"300 K": [-0.07, 0.0, 0.1, 0.25], "600 K": [-0.21, -0.09, 0.05, 0.22], "900 K": [-0.4, -0.22, -0.04, 0.17]}, "conductivity_mass_in_electron_masses": {"300 K": [0.7, 0.72, 0.91, 2.4], "600 K": [1.1, 1.1, 1.3, 2.3], "900 K": [1.6, 1.6, 1.7, 2.2]}, "seebeck_mass_in_electron_masses": {"300 K": [0.62, 0.63, 0.67, 2.6], "600 K": [0.93, 0.95, 1.1, 3.2], "900 K": [1.8, 1.8, 2.0, 3.4]}, "highest_power_factor_over_relaxation_time_1e10_W_per_m_K2_s": {"300 K": 6.5, "600 K": 29, "900 K": 53}, "doping_at_that_power_factor_per_cm3": {"300 K": 1e+21, "600 K": 1e+21, "900 K": 1e+21}, "seebeck_coefficient_at_that_power_factor_microvolt_per_K": {"300 K": -75, "600 K": -154, "900 K": -206}, "with_a_coefficient_of_at_least_100_microvolt_per_K": {"highest_power_factor_over_relaxation_time_1e10_W_per_m_K2_s": {"300 K": 2.8}, "doping_at_that_power_factor_per_cm3": {"300 K": 4e+19}, "seebeck_coefficient_at_that_power_factor_microvolt_per_K": {"300 K": -146}}, "gap_of_these_bands_eV": 1.8}, "ground_state": {"method": "r²SCAN", "program": "dft", "energy_above_hull_meV_per_atom": 6, "magnetic_order": "none"}, "notes_on_the_results": {"notes": ["The bands have a gap of 1.80 eV, against a gap of 1.90 eV without spin–orbit coupling.", "Within 0.3 eV of their bottom, the conduction bands have minima at Γ (one valley).", "The undoped values hang on the gap, and the coefficient above all on the assumption that electrons and holes have the same relaxation time. At 900 K the two sets disagree even in its sign, so the bands alone don't settle it. At 900 K they hold only for a perfect crystal, since a real one's defects can outnumber so few carriers. At 900 K the coefficient can be tens of μV/K off, since the sums count no state over 18 kT from the Fermi level. At 300 and 600 K the gap is too wide for the sums to give them.", "The highest power factor is sought among the dopings of 10¹⁷ to 10²¹ per cm³ that give the coefficient the carriers' own sign, and leave the Fermi level within 0.5 eV of the gap. At 300, 600 and 900 K it is still rising at one of those limits. At 300 K its coefficient is under 100 μV/K in size, so the carriers' own conduction of heat would leave a poor thermoelectric.", "The remaining notes are on the crystal's structure and ground state.", "The crystal lies 6 meV per atom above another structure of this formula, one built by analogy with a form of IrSbS, in space group Pca2_1."]}, "run_times": {"this_property": ["r²SCAN+SOC single point with band energies, 3 runs (12 atoms, 54 k-points): from 24 s (bands at 22 k-points) to 4.0 min (bands at 106 k-points) on 4 vCPUs, summing to 6.7 min.", "BoltzTraP2, band interpolation and Boltzmann transport (12 atoms, 24 bands, 156 irreducible k-points): 8 s on 4 vCPUs (Intel Xeon).", "BoltzTraP2, band interpolation and search for valleys (12 atoms, 24 bands, 156 irreducible k-points): 5 s on 4 vCPUs (AMD EPYC).", "Together these used 28 vCPU-minutes."]}}